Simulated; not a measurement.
{"formula": "Ta2Se9", "space_group": "C2/c", "property": "refractive index and optical absorption", "method": {"name": "r²SCAN+rVV10 by independent particles, moved to HSE06's gap, without excitons, local fields, phonons or spin–orbit coupling", "program": "dft", "known_error": "In our tests on 54 crystals with direct gaps over 1.2 eV, it missed the refractive index measured below the gap by 3% on average, while Abbe numbers were about a quarter too high, and absorption near the edge was often only half the measured."}, "notes": ["Local fields would lower the index and the absorption most for light polarised perpendicular to its chains.", "The onsets share the error of HSE06's gap. In our tests on 150 semiconductors to which it gave 1 to 4 eV, HSE06 missed the measured gap by 0.3 eV on average, and was up to about 1 eV too narrow in ionic ones.", "Coordinates of k are in the reciprocal axes of the conventional cell."], "caution": "The crystal's structure or ground state is in some doubt; see the notes after the results.", "structure": {"cell": {"a": 10.887, "b": 12.798, "c": 8.178, "beta": 95.09}, "sites": [["Ta", "8f", 0.1313, 0.2315, 0.4137], ["Se", "4e", 0, 0.0814, 0.25], ["Se", "8f", 0.0588, 0.1475, 0.9583], ["Se", "8f", 0.1038, 0.3065, 0.1031], ["Se", "8f", 0.1615, 0.3484, 0.6793], ["Se", "8f", 0.2344, 0.4186, 0.4433]], "relaxed_in": "r²SCAN+rVV10", "starting_structure": "a guess, made by putting other elements into another crystal's structure, and relaxing or resizing it with learned potentials"}, "values": {"refractive_index_at_long_wavelengths": 3.09, "electronic_permittivity": 9.52, "refractive_index_at_589_nm": 3.69, "refractive_index_at_589_nm_by_polarisation": {"along b": 2.98, "nearly perpendicular to the bc plane": 3.09, "at 9° from c": 4.75}, "birefringence_at_long_wavelengths": 0.572, "birefringence_at_589_nm": 1.769, "abbe_number": null, "onset_of_direct_absorption_at_1_per_μm_eV": 1.18, "onset_above_band_gap_eV": 0.08, "onset_of_direct_absorption_at_10_per_μm_eV": 2.07, "direct_absorption_at_589_nm_per_μm": 11, "efficiency_of_an_ideal_solar_cell_0.5_μm_thick_by_direct_absorption_percent": 29.8}, "ground_state": {"method": "r²SCAN+rVV10", "program": "dft", "energy_above_hull_meV_per_atom": 31, "magnetic_order": "none"}, "notes_on_the_results": {"notes": ["Every transition is moved up by 0.52 eV, which makes the least direct gap 1.17 eV, as in HSE06. The band gap in HSE06 is 1.11 eV, and without phonons nothing is absorbed between the two.", "The transition across r²SCAN+rVV10's least direct gap, at a point near k = (0.17, 1, −0.36), is weak: its Kane energy 2|p|²/m is 0.11 eV, as a mean over polarisations. The first transition at that point whose mean Kane energy is 1 eV or more lies 1.18 eV higher.", "Some polarisation reaches 1 per μm at 1.17 eV, and at 1.30 eV all of them do, a spread of 0.14 eV. The first polarisation lies at 32° from c and the last at 19° from a, 81° apart.", "Up to 8 eV, the mean ε₂, smoothed by 0.1 eV, has peaks of 9.1 at 2.4 eV, 9.5 at 3.7 eV and 11 at 5.6 eV.", "Light of 589 nm lies above the direct gap, so the index there is the real part of a complex one, which we haven't tested and which can change fast with the wavelength. The mean index doesn't rise from 656 nm to 486, where it is 3.45 and 2.86, so it has no Abbe number.", "Sunlight (AM1.5G) offers 44.1 mA/cm² above the band gap of 1.11 eV, of which a film 500 nm thick on a mirror, with no reflection at its front, absorbs 39.9 by direct transitions. With only the radiative loss of a perfect absorber with that gap, a film's efficiency would be 29.8%.", "The remaining notes are on the crystal's structure and ground state.", "At its size, the gap in r²SCAN+rVV10 is typically 20 to 40% too narrow, by our tests, and can be under half the real one."]}, "run_times": {"this_property": ["HSE06 single point with band energies (22 atoms, 30 k-points, bands at 7 k-points): 57 s on 32 vCPUs (AMD EPYC).", "r²SCAN+rVV10 single point with independent-particle optics (22 atoms, 75 k-points, 293 bands, k·p interpolation between the k-points): 75 s on 16 vCPUs (AMD EPYC).", "r²SCAN+rVV10 single point with independent-particle optics (22 atoms, 75 k-points, 1 k-point for the optics, 53 empty bands): 42 s on 16 vCPUs (Intel Xeon).", "Together these used 62 vCPU-minutes."]}}